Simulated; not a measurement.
{"formula": "Th2Al", "space_group": "I4/mcm", "property": "relaxed structure and formation energy", "method": {"name": "r²SCAN", "program": "our DFT code", "known_error": "On alloys and other crystals with few anions or none in our tests, it missed measured formation enthalpies by 0.05 eV per atom and volumes by 1.5% on average. Its competing phases and elements may have used one too. Put on one zero, their energies agreed within 0.13 meV per atom in nine of ten, but about one magnetic run in fifty ended in another state."}, "notes": ["A learned potential took the relaxation's first steps, and DFT finished it. No distortion of lower symmetry was looked for, except any that an order of spins or orbitals brings, so the crystal may be unstable against one.", "The values with spin–orbit coupling rest on a further run, with no atom moved. All the others leave it out. In our tests on ThN and ThTe, the coupling raised the formation energy by 0.01 eV per atom in our DFT code, but by 0.06 and 0.03 in VASP.", "The hull is built from a list of measured and predicted phases of these elements, in the same method. Most of those were relaxed by a learned potential and then loosely by DFT, which in a few left the potential's cell as it was.", "In our tests the cohesive energies of Th to Cm missed by up to 1 eV per atom.", "The states at the Fermi level are averaged over about 0.1 eV.", "The formation energy is relative to fcc Th and fcc Al.", "Thorium has no stable isotope, so this crystal is radioactive."], "values": {"formation_energy_eV_per_atom": -0.257, "energy_above_hull_meV_per_atom": 0, "cohesive_energy_eV_per_atom": 5.41, "band_gap_eV": 0.0, "states_at_fermi_level_per_eV_per_atom": 0.95, "unenhanced_sommerfeld_coefficient_mJ_per_K2_per_mol_of_atoms": 2.23, "density_g_per_cm3": 9.63, "volume_Å3_per_atom": 28.23, "magnetic_order": "none", "formation_energy_with_spin_orbit_eV_per_atom": -0.273, "band_gap_with_spin_orbit_eV": 0.0, "states_at_fermi_level_with_spin_orbit_per_eV_per_atom": 0.92, "dimensions_of_bonding": 3, "is_polar": false, "nearest_neighbours_Å": {"Al–Al": 2.83, "Th–Al": 3.24}, "neighbours": {"Th": "4 Al at 3.24 Å and 7 Th (1 at 3.46, 2 at 3.47 and 4 at 3.74 Å)", "Al": "2 Al at 2.83 Å (180° apart) and 8 Th at 3.24 Å"}, "lowest_mixture_of_other_formulas": [{"formula": "ThAl2", "space_group": "P6/mmm", "share_of_atoms": 0.5, "formation_energy_eV_per_atom": -0.5, "structure_is_from": "the Materials Project"}, {"formula": "Th", "share_of_atoms": 0.5}], "energy_above_that_mixture_meV_per_atom": -6}, "measured": ["The measured melting point is 1580 K (quoted by Li et al., Journal of Nuclear Materials, 2010).", "Measured: band gap 0 eV (C16 (Al2Cu type), a metal, no gap).", "Measured: density 9.67 g/cm³.", "Measured: density 9.63 g/cm³ (CuAl2 type (C16), calculated from measured cell, X-ray)."], "structure": {"cell": {"a": 7.733, "c": 5.665}, "sites": [["Th", "8h", 0.1582, 0.6582, 0], ["Al", "4a", 0, 0, 0.25]], "relaxed_in": "r²SCAN", "before_relaxation": {"source": "a calculated one from the Materials Project", "space_group": "I4/mcm", "cell": {"a": 7.698, "c": 5.715}, "sites": [["Th", "8h", 0.1575, 0.6575, 0], ["Al", "4a", 0, 0, 0.25]]}}, "notes_on_the_results": {"notes": ["Learned potentials relaxed some other structures of this formula and put them higher, and DFT didn't calculate them. The nearest is in space group P6_3/mmc, and is estimated to lie about 90 meV per atom higher.", "The relaxed crystal is itself among the listed phases, one from the Materials Project, and the Materials Project or the COD lists a sample in its space group.", "No lower state came from starting with parallel or opposed spins."]}, "run_times": {"relaxation_and_ground_state": ["Our DFT code, r²SCAN single point, 10 runs: from 5 s (6 atoms, 256 k-points, light settings) to 21 s (12 atoms, 128 k-points, spin-polarised, light settings) on 4 vCPUs, summing to 1.9 min.", "Our DFT code, r²SCAN single point (12 atoms, 128 k-points, spin-polarised, light settings): 11 s on 16 vCPUs (AMD EPYC).", "Our DFT code, r²SCAN relaxation (6 atoms, 256 k-points, 6 steps): 15 s on 4 vCPUs (Intel Xeon 6975P-C).", "Our DFT code, r²SCAN relaxation (6 atoms, 9×9×9 k-mesh, 6 steps): 7 s on 16 vCPUs (AMD EPYC).", "Our DFT code, r²SCAN single point with band energies (6 atoms, 256 k-points, bands at 139 k-points): 26 s on 4 vCPUs (Intel Xeon Platinum 8375C).", "Our DFT code, r²SCAN single point with density of states (6 atoms, 5×5×5 k-mesh, 10×10×10 k-mesh for the density of states): 7 s on 4 vCPUs (Intel Xeon 6975P-C).", "Our DFT code, r²SCAN+SOC single point with density of states (6 atoms, 5×5×5 k-mesh, 10×10×10 k-mesh for the density of states): 26 s on 4 vCPUs (AMD EPYC 9R45).", "Together these used 18 vCPU-minutes."]}}